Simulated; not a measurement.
{"material": "amorphous SiO₂/largely crystalline HfO₂ with an oxide layer of Ra, at 3.6×10¹⁴ cations/cm²", "family": "thinner and thicker dipole layers between amorphous silica and largely crystalline hafnia", "design": {"dopant": "Ra", "codopant": null, "share": 50, "cations": 4}, "added_cations_1e14_per_cm2": {"Ra": 3.63}, "method": "Learned potentials made this structure. NEP89 quenched the two films, and PET-MAD relaxed them, and then, with every mass set to 25 u, melted the middle of the stack at 5000 K, held it at 3200 K for 4.5 ps, cooled it to 1400 K in 9 ps and then to 100 K, and relaxed it. r²SCAN at 500 eV (PAW, Γ point, dipole correction) then relaxed it for up to 12 steps, towards 0.12 eV/Å. Atoms tagged 0 stayed where the potentials put them, and those tagged 2 moved as one body. The undoped stacks' and crystalline oxides' values were calculated beforehand in the DFT code, with the same PAW files. A threshold shift is the vacuum step of a blank, which is the same stack with a layer of HfO₂, less this stack's. The blank's layer has as many cations as this one. What HSE06 adds to the blank is taken from a blank with eight. No cell was tested for whether bonds still join the silica to the hafnia.", "check_against_measurements": "At this dose the method failed its check. With La, Al and Y, mean shifts from the blank were 0.165 V off, where predicting no shift gives 0.166, though the three came out in the measured order. From the stack with no layer, which wasn't the check's zero, they were 0.05 V off. The measured values were interpolated or scaled from other doses, and the other elements and quantities are unchecked at this one. No measured shift was compared for Ra.", "limits": "There is no silicon channel, gate metal or fixed charge, and the layer was put at the interface by hand. The potentials have no explicit long-range electrostatics. PET-MAD's energies favour large dipoles more than r²SCAN's do, so it probably exaggerates differences between layers. The slab's free faces can set its gap. The melt's height is fixed by an assumed volume for each oxide, which the added thickness mostly repeats.", "note": "This is one small glass. Its step scatters from glass to glass by 0.6 to 1.2 V, depending on the layer, so only the mean of many is a prediction. A state's shares are as the DFT code divides it among the atoms, and another division would give other shares.", "zero_of_the_shifts": "The blank only adds HfO₂ to HfO₂, which should shift nothing, yet its vacuum step lies 0.21 ± 0.05 V from that of the stack with no layer, for an unknown cause. So the zero of these shifts is unsure by about that much, and those from the blank were mostly more negative than the measured ones.", "threshold_shift_of_all_cells_V": {"mean": -0.875, "standard_error": 0.082, "cells": 128, "mean_from_the_stack_with_no_layer": -0.662}, "r2SCAN": {"vacuum_step_hafnia_less_silica_eV": 0.166, "slab_gap_eV": 3.728, "highest_filled_state_shares": {"O": 0.95, "Si": 0.0, "Hf": 0.04, "Ra": 0.0}, "lowest_empty_state_shares": {"O": 0.68, "Si": 0.12, "Hf": 0.05, "Ra": 0.15}, "threshold_shift_V": -2.032, "largest_force_left_eV_per_angstrom": 0.05, "dopants": {"Ra": {"effective_coordination_number": 4.8, "oxygen_bond_angstrom": 2.709, "share_of_its_oxygens_on_Si": 0.28, "share_of_its_oxygens_on_Hf": 0.89}}, "Si_O_Si_bridges": 46, "oxygens_on_one_Si": 4, "O_O_bonds": 0}, "structure_from_the_learned_potentials": {"cell_angstrom": [10.5, 10.5, 29.0], "elements": "O Si O O Si Si O O O O O Si O Si O Si O O Si O O O O Si Si O Si O Si O Si O O O Si Si O O Si O O O Si O Si O Si Si Si O O O Si Si O O O Si O O O O O O O Si O O O O O O O O O Hf Hf O O O O O O O O Hf O O O O O O O Hf O O O O O O Hf Hf O O O O Hf O Hf Hf O O O Hf Hf O O O O Hf O O O Hf O Hf O O O Hf Hf Hf O Hf O Hf O Hf Hf Hf Hf O O Hf Ra O Ra Ra O O Ra O", "tags": "10000011001001100010110110111100101010111001000100110000111000100000101021221112222212211222121221111221111112211112122111212222222222111122111111111111", "positions_angstrom": [[8.387, 9.332, 9.904], [5.124, 1.172, 6.511], [5.323, 3.706, 8.849], [8.865, 1.651, 6.214], [7.66, 2.62, 6.733], [10.136, 1.412, 7.184], [7.948, 1.342, 12.645], [3.395, 0.406, 10.976], [8.237, 4.099, 6.481], [4.528, 6.225, 8.855], [10.453, 7.677, 12.528], [8.641, 9.618, 8.341], [7.549, 8.554, 5.49], [3.644, 1.27, 12.354], [3.047, 2.803, 12.21], [0.167, 6.698, 8.875], [8.772, 8.165, 7.639], [3.753, 8.69, 9.316], [2.756, 9.924, 9.76], [9.89, 0.076, 8.063], [9.666, 4.141, 10.357], [5.236, 1.403, 12.748], [0.75, 8.021, 8.079], [8.936, 7.134, 12.958], [0.64, 9.054, 11.946], [2.434, 0.303, 8.375], [7.242, 8.706, 10.864], [7.798, 7.713, 11.99], [2.268, 3.733, 11.133], [3.358, 4.508, 10.287], [5.025, 7.752, 8.9], [9.002, 6.321, 5.671], [6.332, 1.836, 10.542], [10.246, 2.674, 8.213], [9.512, 0.998, 12.248], [6.013, 2.256, 9.046], [9.777, 9.938, 12.0], [3.163, 4.462, 7.452], [10.346, 2.777, 9.823], [8.71, 7.298, 14.505], [6.484, 9.916, 11.618], [3.552, 1.296, 6.131], [1.809, 5.321, 7.15], [1.653, 9.352, 13.133], [9.44, 5.14, 6.699], [1.423, 5.681, 8.703], [2.34, 0.419, 6.765], [10.247, 5.297, 11.306], [8.935, 7.883, 6.031], [7.305, 10.165, 7.617], [1.421, 9.262, 10.511], [10.48, 1.339, 13.521], [4.047, 4.688, 8.844], [1.264, 8.144, 6.53], [5.156, 1.198, 8.149], [0.493, 4.634, 6.429], [6.185, 7.876, 10.0], [6.54, 0.995, 11.889], [9.722, 1.642, 10.779], [9.471, 5.82, 8.177], [0.996, 1.225, 6.36], [10.416, 8.448, 5.626], [9.24, 5.534, 12.559], [2.024, 6.709, 6.283], [6.22, 2.295, 6.021], [6.49, 9.203, 6.569], [7.465, 2.416, 8.337], [5.609, 8.139, 7.424], [10.311, 6.676, 10.424], [2.268, 9.375, 6.243], [1.429, 2.769, 10.164], [5.518, 10.246, 5.834], [4.451, 5.103, 23.46], [5.537, 3.38, 17.741], [6.936, 10.352, 21.693], [8.411, 3.352, 23.08], [9.426, 6.804, 19.228], [3.114, 5.111, 19.452], [8.305, 1.458, 19.305], [1.686, 3.349, 21.694], [4.453, 8.601, 23.457], [6.933, 3.353, 21.697], [9.658, 3.36, 21.492], [4.454, 1.602, 23.457], [0.397, 8.599, 19.791], [5.821, 5.103, 21.987], [4.411, 10.354, 21.5], [5.619, 1.673, 19.838], [7.749, 1.102, 16.316], [1.686, 6.849, 21.696], [2.011, 1.597, 23.507], [9.706, 1.604, 23.446], [0.112, 10.476, 17.864], [0.572, 5.099, 21.979], [8.094, 3.473, 17.762], [7.265, 8.603, 23.508], [2.01, 5.096, 23.509], [0.299, 3.358, 17.883], [0.298, 5.111, 19.771], [2.708, 10.207, 18.246], [1.42, 0.206, 14.664], [0.575, 8.598, 21.977], [4.407, 6.854, 21.502], [5.603, 5.048, 19.868], [2.874, 7.4, 18.19], [1.562, 1.58, 16.087], [9.442, 10.291, 19.448], [3.089, 0.875, 13.818], [6.898, 5.072, 18.251], [0.576, 1.598, 21.976], [7.266, 1.601, 23.507], [5.192, 8.628, 19.792], [8.411, 8.655, 19.001], [1.601, 1.548, 18.258], [4.207, 3.328, 19.405], [2.011, 8.6, 23.508], [5.508, 0.175, 17.701], [6.935, 6.852, 21.698], [1.688, 10.349, 21.691], [1.63, 5.037, 18.079], [8.278, 5.103, 19.754], [0.38, 6.825, 17.716], [9.704, 5.104, 23.453], [9.436, 3.372, 19.399], [9.706, 8.6, 23.448], [8.412, 6.85, 23.081], [4.406, 3.357, 21.502], [9.658, 6.853, 21.492], [7.264, 5.102, 23.51], [3.156, 3.348, 23.086], [8.412, 10.35, 23.078], [5.823, 1.601, 21.986], [9.662, 10.352, 21.492], [3.158, 10.348, 23.083], [0.308, 1.651, 19.868], [6.829, 1.705, 17.916], [2.826, 3.198, 17.868], [4.396, 6.792, 19.292], [3.158, 6.848, 23.086], [5.824, 8.602, 21.985], [4.398, 10.496, 19.353], [8.278, 6.359, 17.566], [3.084, 1.628, 19.715], [1.391, 8.707, 17.939], [9.376, 2.87, 15.545], [1.223, 4.79, 11.851], [3.761, 3.173, 15.506], [0.95, 6.83, 14.903], [2.062, 5.001, 16.131], [1.396, 9.125, 15.905], [7.186, 8.535, 16.565], [5.546, 6.493, 17.677]]}, "structure_after_r2SCAN": {"cell_angstrom": [10.5, 10.5, 29.0], "elements": "O Si O O Si Si O O O O O Si O Si O Si O O Si O O O O Si Si O Si O Si O Si O O O Si Si O O Si O O O Si O Si O Si Si Si O O O Si Si O O O Si O O O O O O O Si O O O O O O O O O Hf Hf O O O O O O O O Hf O O O O O O O Hf O O O O O O Hf Hf O O O O Hf O Hf Hf O O O Hf Hf O O O O Hf O O O Hf O Hf O O O Hf Hf Hf O Hf O Hf O Hf Hf Hf Hf O O Hf Ra O Ra Ra O O Ra O", "tags": "10000011001001100010110110111100101010111001000100110000111000100000101021221112222212211222121221111221111112211112122111212222222222111122111111111111", "positions_angstrom": [[8.395, 9.35, 9.896], [5.124, 1.172, 6.511], [5.323, 3.706, 8.849], [8.865, 1.651, 6.214], [7.66, 2.62, 6.733], [10.136, 1.412, 7.184], [7.948, 1.415, 12.636], [3.444, 0.432, 10.98], [8.237, 4.099, 6.481], [4.528, 6.225, 8.855], [10.532, 7.76, 12.478], [8.641, 9.618, 8.341], [7.549, 8.554, 5.49], [3.694, 1.307, 12.375], [3.081, 2.826, 12.187], [0.167, 6.698, 8.875], [8.772, 8.165, 7.639], [3.753, 8.69, 9.316], [2.778, 9.95, 9.787], [9.89, 0.076, 8.063], [9.691, 4.174, 10.373], [5.286, 1.455, 12.722], [0.75, 8.021, 8.079], [9.026, 7.216, 12.951], [0.648, 9.192, 11.993], [2.434, 0.303, 8.375], [7.267, 8.708, 10.869], [7.879, 7.664, 11.905], [2.277, 3.736, 11.131], [3.36, 4.522, 10.278], [5.025, 7.752, 8.9], [9.002, 6.321, 5.671], [6.357, 1.796, 10.51], [10.246, 2.674, 8.213], [9.517, 1.101, 12.283], [6.013, 2.256, 9.046], [9.755, 10.032, 12.042], [3.163, 4.462, 7.452], [10.349, 2.802, 9.831], [8.773, 7.495, 14.467], [6.531, 9.91, 11.655], [3.552, 1.296, 6.131], [1.809, 5.321, 7.15], [1.602, 9.586, 13.187], [9.44, 5.14, 6.699], [1.423, 5.681, 8.703], [2.34, 0.419, 6.765], [10.284, 5.324, 11.335], [8.935, 7.883, 6.031], [7.305, 10.165, 7.617], [1.44, 9.332, 10.541], [10.485, 1.552, 13.501], [4.047, 4.688, 8.844], [1.264, 8.144, 6.53], [5.156, 1.198, 8.149], [0.493, 4.634, 6.429], [6.184, 7.909, 9.993], [6.575, 1.002, 11.889], [9.709, 1.67, 10.765], [9.471, 5.82, 8.177], [0.996, 1.225, 6.36], [10.416, 8.448, 5.626], [9.336, 5.595, 12.618], [2.024, 6.709, 6.283], [6.22, 2.295, 6.021], [6.49, 9.203, 6.569], [7.465, 2.416, 8.337], [5.609, 8.139, 7.424], [10.322, 6.683, 10.416], [2.268, 9.375, 6.243], [1.438, 2.786, 10.143], [5.518, 10.246, 5.834], [4.701, 5.589, 23.474], [5.787, 3.86, 17.707], [7.186, 10.838, 21.706], [8.661, 3.838, 23.093], [9.676, 7.287, 19.24], [3.387, 5.573, 19.427], [8.565, 1.93, 19.29], [1.936, 3.835, 21.707], [4.703, 9.087, 23.47], [7.183, 3.839, 21.71], [9.908, 3.847, 21.506], [4.704, 2.088, 23.47], [0.655, 9.079, 19.818], [6.071, 5.589, 22.0], [4.661, 10.84, 21.513], [5.879, 2.164, 19.846], [8.015, 1.6, 16.309], [1.936, 7.335, 21.709], [2.261, 2.083, 23.52], [9.956, 2.09, 23.459], [0.382, 10.944, 17.903], [0.822, 5.585, 21.992], [8.363, 3.971, 17.767], [7.515, 9.089, 23.521], [2.26, 5.583, 23.522], [0.552, 3.813, 17.893], [0.559, 5.57, 19.78], [2.982, 10.669, 18.238], [1.473, 0.542, 14.708], [0.825, 9.084, 21.99], [4.657, 7.34, 21.515], [5.866, 5.523, 19.882], [3.136, 7.881, 18.222], [1.713, 1.993, 16.026], [9.693, 10.766, 19.467], [3.202, 0.959, 13.857], [7.164, 5.562, 18.27], [0.826, 2.084, 21.989], [7.516, 2.087, 23.52], [5.448, 9.109, 19.808], [8.664, 9.144, 19.05], [1.847, 2.004, 18.266], [4.471, 3.794, 19.387], [2.261, 9.086, 23.521], [5.789, 0.649, 17.727], [7.185, 7.338, 21.711], [1.938, 10.836, 21.704], [1.891, 5.486, 18.072], [8.537, 5.584, 19.782], [0.642, 7.281, 17.747], [9.954, 5.59, 23.466], [9.694, 3.851, 19.403], [9.956, 9.086, 23.461], [8.662, 7.336, 23.094], [4.656, 3.843, 21.515], [9.908, 7.339, 21.505], [7.514, 5.588, 23.524], [3.406, 3.834, 23.099], [8.662, 10.836, 23.091], [6.073, 2.087, 21.999], [9.912, 10.839, 21.505], [3.408, 10.834, 23.097], [0.573, 2.138, 19.884], [7.098, 2.205, 17.893], [3.076, 3.642, 17.865], [4.656, 7.27, 19.304], [3.408, 7.334, 23.099], [6.074, 9.088, 21.998], [4.667, 10.973, 19.357], [8.514, 6.882, 17.618], [3.34, 2.095, 19.716], [1.645, 9.165, 17.981], [9.707, 3.398, 15.571], [1.26, 4.803, 11.853], [3.928, 3.551, 15.492], [1.046, 7.25, 14.964], [2.269, 5.434, 16.117], [1.518, 9.533, 15.956], [7.304, 9.041, 16.642], [5.796, 6.977, 17.702]]}, "run_times": ["melt and quench of 2 cells with the learned potential PET-MAD, 64 runs (152 atoms): 1,861 to 4,522 s each on 4 vCPUs (AMD EPYC, Intel Xeon).", "r²SCAN relaxation, 128 runs (152 atoms): 225 to 1,373 s each on 16 vCPUs (AMD EPYC, Intel Xeon).", "HSE06 single point, 4 runs (152 atoms): 377 to 443 s each on 16 vCPUs (AMD EPYC)."]}